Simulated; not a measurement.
{"defect": "a vacancy of As", "place": "6.4 Å into the GaAs from interface 1, the (001) interface of GaAs under Al₀.₂₅Ga₀.₇₅As", "stack": "Al₀.₂₅Ga₀.₇₅As on GaAs(001)", "series": ["the As vacancy in a stack of Al₀.₂₅Ga₀.₇₅As on GaAs(001), by its depth at interface 1, the (001) interface of GaAs under Al₀.₂₅Ga₀.₇₅As"], "model": "The clean cell has 192 atoms and is 11.3 × 11.3 Å in the plane. It repeats 18 Å of GaAs and 16 Å of Al₀.₂₅Ga₀.₇₅As, with no vacuum. The cell is a coherent (001) superlattice of 18 Å of GaAs and 16 Å of Al₀.₂₅Ga₀.₇₅As, with GaAs's r²SCAN lattice constant in the plane (a = 5.668 Å). An alloy is ordered, so that each site's four neighbours have their sublattice's mean composition, and its band edges differ somewhat from a random one's. The alloy's cation planes are in turn pure Ga and half Al, so its nearest Al lies 3.5 Å from interface 1 and 0.7 Å from interface 2. It was built from the ideal lattices, and r²SCAN relaxed its atoms and its period.", "method": "Plane-wave PAW DFT in our DFT code, with waves that fade out about a cutoff of 510 eV and end at 561, the one k-point (¼, ¼, ¼) and 0.01 eV of Gaussian smearing. The meta-GGA r²SCAN and the screened hybrid HSE06 each relaxed all the atoms, at a fixed lattice. The learned potential PET-MAD, which knows no charge, relaxed 70 starts near this site and proposed 32 forms. Rough neutral single points, and then the relaxed states' orbitals, suggested which charges could be stable with the Fermi level between about -0.2 and 1.5 eV on HSE06's scale below. No charge past ±4 was tried, nor past ±2 in a cell that differs from the clean one only by an O atom or an added H. r²SCAN relaxed the likeliest forms, and some that were built by rule, with the charge +3, +2, +1, 0, −1, −2, −3 or −4. In each charge that it held, it also relaxed any new form among the lowest two that another learned potential found from those forms and 32 or more distortions. That search had two rounds, whose starts and forms are counted together, repeats included. The second had more and other distortions, and handed up to twice as many forms to r²SCAN. HSE06 relaxed the lowest of them and further starts, with the charge +3, +2, +1, 0, −1, −2 or −3. Each charge's lowest state was then solved again, in every functional, with a free spin and a search for lower electronic states. A charge counts only if it stays at the defect. Its periodic images are removed by this study's own solution of Komsa and Pasquarello's model, with a Gaussian charge and a fitted dipole between layers of calculated permittivity, lined up at the far atoms. As a check, HSE06 relaxed each state again in a cell of twice the area, without that search. A layer's band edges are calculated apart, in the same functional on a k-mesh, and lined up by the potential at its inner atoms. They are the bulk material's, and lack a thin layer's confinement, though a monolayer's are those of the lone sheet. A crystal's have r²SCAN's shift from spin–orbit coupling, which nothing else has, and a glass's lie in the tails of its bands. No energy has vibrations or temperature.", "known_errors": "Against 10 measured levels of dangling bonds at Si and SiC under SiO₂, HSE06 was 0.58 eV off on average (28% of the gap). That failed our check, as it did no better between like cases than predicting no change. On Si its +1/0 levels were on average 0.31 eV too low (28%), and its 0/−1 levels 0.13 eV too high (12%). On SiC those of a C adatom over a second-layer C, which may not be the measured centre, were 2.01 eV too high (62%). Against 46 measured levels of main-group defects in bulk crystals, placed in the middle of such stacks' channels, HSE06 gave a value for 43, and was 0.13 eV off on average (7% of the gap). That missed our marks, but beat predicting no change between like cases. Against 24 measured levels of transition metals placed likewise, HSE06 was 0.18 eV off on average (13% of the gap). That passed our check. Against 7 measured valence offsets of heterojunctions, HSE06 was 0.12 eV off on average (23% of their size). That missed our marks, but beat predicting no change between like cases. HSE06's isotropic hyperfine couplings were a median of 22% from 9 measured ones. That missed our marks, but beat predicting no change between like cases. A 4×4 k-mesh moved r²SCAN's formation energies of seven defects by up to 0.03 eV (about 1%) in a stack on Si that is 12 Å wide, and a Si vacancy's by 0.18 eV (about 5%) in one of 11 Å. The search for forms had one round unless the method says two, and it can miss a lower one, above all in a glass. After one round, a harder search put some charge over 0.1 eV lower in r²SCAN in 18 of 70 random defects, by 0.55 eV on average (19% of those formation energies) and up to 1.3. After two, a third round did so in 8 of 50 others, by 0.47 eV on average (23% of those formation energies) and up to 1.0. A state with fewer than two unpaired electrons had our DFT code's light search for lower electronic states, and its standard one lowered none of 180 such states. In 139 defects, VASP's r²SCAN levels on the same structures differed by 0.02 eV on average (0.8% of the first layer's HSE06 gap).", "notes": ["In HSE06's charge −2 and −3 a neighbouring Ga has moved into the vacant site and left its own, which makes another defect. So a level between such a charge and another joins two different defects.", "In charge 0 the atoms ended in different forms in HSE06 and r²SCAN, so part of their difference is one of structure.", "A cell of twice the area moves HSE06's energy of charge −2 by +0.25 eV and −3 by +0.22 eV, so the values aren't converged to better than that.", "At a level outside the gap of GaAs, one of the two charges would in time give its carrier to those bands. It stays at the defect here, since this thin cell's gap is wider or its own atoms hold it."], "conventions": "Edges, levels and orbitals count from each functional's own valence edge of GaAs, where that layer comes nearest to the defect. A formation energy has the Fermi level there, and exchanges atoms with grey As. A solid element has its r²SCAN structure, with rVV10 for As, a dense k-mesh, and no spin unless it's Cr, Mn, Fe, Co or Ni. Atoms keep their numbers in the clean stack. The near atoms' places count from the defect's centre, with z across the layers. Each is at its periodic image nearest that, so a bond may cross the cell's edge. An IAO charge is an atom's charge in our DFT code's intrinsic atomic orbitals. A distortion includes any shift of whole layers against each other, which so small a cell can exaggerate.", "the_site_in_the_clean_stack_in_HSE06": {"atoms": [{"atom": "As65", "bonds_angstrom": ["Ga 2.454", "Ga 2.455", "Ga 2.455", "Ga 2.455"], "bond_angles_degrees": [109.5, 109.5, 109.5, 109.5, 109.5, 109.5], "iao_charge": -0.08}], "distances_between_its_neighbours_angstrom": [4.01, 4.01, 4.01, 4.01, 4.01, 4.01]}, "band_edges_eV": {"HSE06": {"GaAs": {"valence": 0.0, "conduction": 1.25}, "Al₀.₂₅Ga₀.₇₅As": {"valence": -0.14, "conduction": 1.43}}, "HISS": {"GaAs": {"valence": 0.0, "conduction": 1.62}, "Al₀.₂₅Ga₀.₇₅As": {"valence": -0.15, "conduction": 1.8}}, "TASK": {"GaAs": {"valence": 0.0, "conduction": 1.56}, "Al₀.₂₅Ga₀.₇₅As": {"valence": -0.16, "conduction": 1.75}}, "r²SCAN": {"GaAs": {"valence": 0.0, "conduction": 0.85}, "Al₀.₂₅Ga₀.₇₅As": {"valence": -0.14, "conduction": 1.06}}, "G₀W₀ from HSE06, in the bulk crystal, on HSE06's scale, with no like correction to the defect's levels": {"known_error": "G₀W₀'s edges aren't shown to be better than the hybrids'. It has no vertex terms or vibrations, its gap of Si is 1.41 eV, or 26% over the 1.12 measured at room temperature, and a start from r²SCAN made seven crystals' gaps 6 to 15% narrower.", "GaAs": {"valence": -0.58, "conduction": 0.91}, "Al₀.₂₅Ga₀.₇₅As": {"valence": -0.73, "conduction": 1.11}}}, "lowest held charges as the Fermi level rises through the gap of GaAs": {"HSE06": ["+1", "−1", "−3"], "HISS": ["+3", "+1", "−1", "−3"], "TASK": ["+1", "−1", "−3"], "r²SCAN": ["+1", "−1", "−3"]}, "charge_transition_levels": [{"charges": "+3/+2", "eV": {"HSE06": 0.09, "HISS": 0.27, "TASK": -0.05, "r²SCAN": -0.16}, "against GaAs": {"in the gap": ["HSE06", "HISS"], "under the valence edge": ["TASK", "r²SCAN"]}, "in_HSE06": {"both_charges_can_be_the_lowest": false, "mass_weighted_distortion_angstrom_root_u": 5.2, "from the edges of GaAs, eV": {"over_valence": 0.09, "under_conduction": 1.16}, "from the edges of Al₀.₂₅Ga₀.₇₅As, eV": {"over_valence": 0.23, "under_conduction": 1.34}, "at the fixed atoms of charge +3": {"vertical_level_eV": 0.42, "relaxation_energy_eV": 0.33}, "eV in a cell of twice the area": 0.12}}, {"charges": "+3/+1", "eV": {"HSE06": -0.07, "HISS": 0.17, "TASK": -0.22, "r²SCAN": -0.28}, "against GaAs": {"under the valence edge": ["HSE06", "TASK", "r²SCAN"], "in the gap": ["HISS"]}, "in_HSE06": {"both_charges_can_be_the_lowest": true, "mass_weighted_distortion_angstrom_root_u": 14.6, "from the edges of GaAs, eV": {"over_valence": -0.07, "under_conduction": 1.32}, "from the edges of Al₀.₂₅Ga₀.₇₅As, eV": {"over_valence": 0.07, "under_conduction": 1.5}, "eV in a cell of twice the area": -0.05}}, {"charges": "+2/+1", "eV": {"HSE06": -0.23, "HISS": 0.07, "TASK": -0.39, "r²SCAN": -0.4}, "against GaAs": {"under the valence edge": ["HSE06", "TASK", "r²SCAN"], "in the gap": ["HISS"]}, "in_HSE06": {"both_charges_can_be_the_lowest": false, "mass_weighted_distortion_angstrom_root_u": 11.5, "from the edges of GaAs, eV": {"over_valence": -0.23, "under_conduction": 1.47}, "from the edges of Al₀.₂₅Ga₀.₇₅As, eV": {"over_valence": -0.09, "under_conduction": 1.66}, "at the fixed atoms of charge +2": {"vertical_level_eV": 0.4, "relaxation_energy_eV": 0.62}, "eV in a cell of twice the area": -0.22}}, {"charges": "+1/0", "eV": {"HSE06": 0.75, "HISS": 1.01, "TASK": 0.68, "r²SCAN": 0.48}, "against GaAs": {"in the gap": ["HSE06", "HISS", "TASK", "r²SCAN"]}, "in_HSE06": {"both_charges_can_be_the_lowest": false, "from the edges of GaAs, eV": {"over_valence": 0.75, "under_conduction": 0.5}, "from the edges of Al₀.₂₅Ga₀.₇₅As, eV": {"over_valence": 0.89, "under_conduction": 0.68}, "at the fixed atoms of charge +1": {"vertical_level_eV": 1.16, "relaxation_energy_eV": 0.41}, "at the fixed atoms of charge 0": {"vertical_level_eV": 0.37, "relaxation_energy_eV": 0.38}, "eV in a cell of twice the area": 0.84}}, {"charges": "+1/−1", "eV": {"HSE06": 0.67, "HISS": 0.96, "TASK": 0.63, "r²SCAN": 0.45}, "against GaAs": {"in the gap": ["HSE06", "HISS", "TASK", "r²SCAN"]}, "in_HSE06": {"both_charges_can_be_the_lowest": true, "mass_weighted_distortion_angstrom_root_u": 14.2, "note": "The two charges differ in their bonds, so the distortion and any relaxation energy include that rebonding, which may have a barrier.", "from the edges of GaAs, eV": {"over_valence": 0.67, "under_conduction": 0.57}, "from the edges of Al₀.₂₅Ga₀.₇₅As, eV": {"over_valence": 0.81, "under_conduction": 0.76}, "eV in a cell of twice the area": 0.66}}, {"charges": "0/−1", "eV": {"HSE06": 0.6, "HISS": 0.92, "TASK": 0.58, "r²SCAN": 0.42}, "against GaAs": {"in the gap": ["HSE06", "HISS", "TASK", "r²SCAN"]}, "in_HSE06": {"both_charges_can_be_the_lowest": false, "mass_weighted_distortion_angstrom_root_u": 11.7, "note": "The two charges differ in their bonds, so the distortion and any relaxation energy include that rebonding, which may have a barrier.", "from the edges of GaAs, eV": {"over_valence": 0.6, "under_conduction": 0.65}, "from the edges of Al₀.₂₅Ga₀.₇₅As, eV": {"over_valence": 0.74, "under_conduction": 0.83}, "at the fixed atoms of charge 0": {"vertical_level_eV": 1.09, "relaxation_energy_eV": 0.49}, "at the fixed atoms of charge −1": {"vertical_level_eV": 0.12, "relaxation_energy_eV": 0.48}, "eV in a cell of twice the area": 0.48}}, {"charges": "−1/−2", "eV": {"HSE06": 1.19, "HISS": 1.26, "TASK": 1.0, "r²SCAN": 0.74}, "against GaAs": {"in the gap": ["HSE06", "HISS", "TASK", "r²SCAN"]}, "in_HSE06": {"both_charges_can_be_the_lowest": false, "note": "The two charges differ in their bonds, so the distortion and any relaxation energy include that rebonding, which may have a barrier.", "from the edges of GaAs, eV": {"over_valence": 1.19, "under_conduction": 0.06}, "from the edges of Al₀.₂₅Ga₀.₇₅As, eV": {"over_valence": 1.32, "under_conduction": 0.25}, "at the fixed atoms of charge −1": {"vertical_level_eV": 1.62, "relaxation_energy_eV": 0.43}, "at the fixed atoms of charge −2": {"vertical_level_eV": 0.39, "relaxation_energy_eV": 0.79}, "eV in a cell of twice the area": 1.44}}, {"charges": "−1/−3", "eV": {"HSE06": 0.95, "HISS": 1.04, "TASK": 0.79, "r²SCAN": 0.62}, "against GaAs": {"in the gap": ["HSE06", "HISS", "TASK", "r²SCAN"]}, "in_HSE06": {"both_charges_can_be_the_lowest": true, "mass_weighted_distortion_angstrom_root_u": 21.6, "note": "The two charges differ in their bonds, so the distortion and any relaxation energy include that rebonding, which may have a barrier.", "from the edges of GaAs, eV": {"over_valence": 0.95, "under_conduction": 0.3}, "from the edges of Al₀.₂₅Ga₀.₇₅As, eV": {"over_valence": 1.09, "under_conduction": 0.48}, "eV in a cell of twice the area": 1.06}}, {"charges": "−2/−3", "eV": {"HSE06": 0.72, "HISS": 0.81, "TASK": 0.57, "r²SCAN": 0.5}, "against GaAs": {"in the gap": ["HSE06", "HISS", "TASK", "r²SCAN"]}, "in_HSE06": {"both_charges_can_be_the_lowest": false, "from the edges of GaAs, eV": {"over_valence": 0.72, "under_conduction": 0.53}, "from the edges of Al₀.₂₅Ga₀.₇₅As, eV": {"over_valence": 0.86, "under_conduction": 0.71}, "at the fixed atoms of charge −2": {"vertical_level_eV": 0.99, "relaxation_energy_eV": 0.27}, "at the fixed atoms of charge −3": {"vertical_level_eV": 0.57, "relaxation_energy_eV": 0.15}, "eV in a cell of twice the area": 0.69}}], "U = E(q+1) + E(q−1) − 2E(q), in eV, by q": {"+2": {"HSE06": -0.32, "HISS": -0.2, "TASK": -0.33, "r²SCAN": -0.24}, "+1": {"HSE06": 0.98, "HISS": 0.94, "TASK": 1.06, "r²SCAN": 0.88}, "0": {"HSE06": -0.15, "HISS": -0.09, "TASK": -0.1, "r²SCAN": -0.07}, "−1": {"HSE06": 0.59, "HISS": 0.34, "TASK": 0.42, "r²SCAN": 0.33}, "−2": {"HSE06": -0.47, "HISS": -0.45, "TASK": -0.43, "r²SCAN": -0.24}}, "charge_states": [{"charge": "+3", "formation_energy_eV": {"HSE06": 3.14, "HISS": 2.99, "r²SCAN": 3.81}, "in_HSE06": {"net_spin_moment_mu_B": 0, "atoms": [{"atom": "Ga57", "bonds_angstrom": {"As55": 2.389, "As50": 2.389, "As72": 2.397}, "bond_angles_degrees": [118.1, 118.7, 118.7], "iao_charge": 0.25, "iao_charge_in_the_clean_stack": 0.08}, {"atom": "Ga61", "bonds_angstrom": {"As53": 2.389, "As49": 2.389, "As69": 2.397}, "bond_angles_degrees": [118.0, 118.7, 118.7], "iao_charge": 0.25, "iao_charge_in_the_clean_stack": 0.08}, {"atom": "Ga73", "bonds_angstrom": {"As87": 2.39, "As81": 2.391, "As71": 2.4}, "bond_angles_degrees": [118.4, 118.4, 118.5], "iao_charge": 0.24, "iao_charge_in_the_clean_stack": 0.08}, {"atom": "Ga77", "bonds_angstrom": {"As82": 2.39, "As85": 2.39, "As70": 2.4}, "bond_angles_degrees": [118.4, 118.4, 118.5], "iao_charge": 0.24, "iao_charge_in_the_clean_stack": 0.08}], "distances_across_the_defect_angstrom": {"Ga73–Ga77": 4.85, "Ga57–Ga61": 4.87, "Ga61–Ga73": 4.89, "Ga61–Ga77": 4.89, "Ga57–Ga73": 4.89, "Ga57–Ga77": 4.89}, "largest_move_of_a_host_atom_angstrom": {"within 5 Å": 0.54, "beyond": 0.07}, "localised_orbitals": [{"eV": 0.45, "spin": "both", "filling": 0.0, "share_on_the_near_atoms": 0.7, "largest_shares": {"Ga73": 0.15, "Ga77": 0.15, "Ga57": 0.11, "Ga61": 0.11}}, {"eV": 1.21, "spin": "both", "filling": 0.0, "share_on_the_near_atoms": 0.57, "largest_shares": {"Ga61": 0.2, "Ga57": 0.18, "Ga60": 0.04, "Ga64": 0.04}}, {"eV": 1.38, "spin": "both", "filling": 0.0, "share_on_the_near_atoms": 0.36, "largest_shares": {"Ga57": 0.07, "Ga61": 0.07, "Ga73": 0.04, "Ga77": 0.04}}], "included_correction_for_periodic_images_eV": 0.35, "near_atoms_angstrom": {"Ga77": [1.71, -1.71, 1.74], "Ga73": [-1.71, 1.71, 1.74], "Ga61": [1.72, 1.72, -1.74], "Ga57": [-1.72, -1.72, -1.74], "As70": [2.86, -2.86, -0.04], "As71": [-2.86, 2.86, -0.04], "As72": [-2.86, -2.86, 0.04], "As69": [2.86, 2.86, 0.04], "As81": [0.05, 2.86, 2.88], "As85": [2.86, 0.05, 2.88], "As49": [-0.04, 2.86, -2.88], "As53": [2.86, -0.04, -2.88], "As87": [-2.86, -0.05, 2.88], "As50": [0.04, -2.86, -2.88], "As82": [-0.05, -2.86, 2.88], "As55": [-2.86, 0.04, -2.88], "Ga41": [-1.4, 1.4, -4.34]}}, "change of HSE06's formation energy in a cell of twice the area, eV": -0.01}, {"charge": "+2", "formation_energy_eV": {"HSE06": 3.23, "HISS": 3.27, "r²SCAN": 3.65}, "in_HSE06": {"net_spin_moment_mu_B": 1, "atoms": [{"atom": "Ga57", "bonds_angstrom": {"As55": 2.402, "As50": 2.402, "As72": 2.402}, "bond_angles_degrees": [116.0, 117.0, 117.0], "iao_charge": 0.19, "iao_charge_in_the_clean_stack": 0.08}, {"atom": "Ga61", "bonds_angstrom": {"As53": 2.402, "As49": 2.402, "As69": 2.402}, "bond_angles_degrees": [116.1, 117.0, 117.0], "iao_charge": 0.2, "iao_charge_in_the_clean_stack": 0.08}, {"atom": "Ga73", "bonds_angstrom": {"As81": 2.419, "As87": 2.419, "As71": 2.433}, "bond_angles_degrees": [112.9, 112.9, 113.8], "iao_charge": 0.1, "iao_charge_in_the_clean_stack": 0.08}, {"atom": "Ga77", "bonds_angstrom": {"As85": 2.42, "As82": 2.42, "As70": 2.433}, "bond_angles_degrees": [112.9, 112.9, 113.7], "iao_charge": 0.1, "iao_charge_in_the_clean_stack": 0.08}], "distances_across_the_defect_angstrom": {"Ga73–Ga77": 4.23, "Ga57–Ga77": 4.46, "Ga57–Ga73": 4.46, "Ga61–Ga77": 4.46, "Ga61–Ga73": 4.46, "Ga57–Ga61": 4.63}, "largest_move_of_a_host_atom_angstrom": {"within 5 Å": 0.38, "beyond": 0.05}, "hirshfeld_spins": {"Ga77": 0.21, "Ga73": 0.21, "Ga57": 0.09, "Ga61": 0.08}, "hyperfine_couplings_MHz": [{"atom": "Ga77", "isotope": "Ga-69", "isotropic": 212.5, "principal_values": [172.2, 172.7, 292.4]}, {"atom": "Ga73", "isotope": "Ga-69", "isotropic": 209.4, "principal_values": [169.4, 169.9, 288.9]}, {"atom": "Ga57", "isotope": "Ga-69", "isotropic": 22.9, "principal_values": [9.7, 9.9, 49.3]}, {"atom": "Ga61", "isotope": "Ga-69", "isotropic": 22.5, "principal_values": [9.6, 9.7, 48.2]}], "localised_orbitals": [{"eV": -0.34, "spin": "up", "filling": 1.0, "share_on_the_near_atoms": 0.67, "largest_shares": {"Ga77": 0.17, "Ga73": 0.16, "Ga57": 0.07, "Ga61": 0.07}}, {"eV": 0.4, "spin": "down", "filling": 0.0, "share_on_the_near_atoms": 0.72, "largest_shares": {"Ga73": 0.17, "Ga77": 0.17, "Ga57": 0.1, "Ga61": 0.1}}, {"eV": 1.17, "spin": "up", "filling": 0.0, "share_on_the_near_atoms": 0.59, "largest_shares": {"Ga61": 0.2, "Ga57": 0.19, "Ga60": 0.04, "Ga64": 0.04}}, {"eV": 1.29, "spin": "up", "filling": 0.0, "share_on_the_near_atoms": 0.65, "largest_shares": {"Ga57": 0.15, "Ga61": 0.14, "Ga77": 0.13, "As55": 0.03}}], "included_correction_for_periodic_images_eV": 0.16, "near_atoms_angstrom": {"Ga77": [1.5, -1.5, 1.54], "Ga73": [-1.5, 1.5, 1.54], "Ga57": [-1.64, -1.64, -1.63], "Ga61": [1.64, 1.64, -1.63], "As70": [2.82, -2.82, -0.02], "As71": [-2.82, 2.82, -0.02], "As85": [2.84, 0.03, 2.85], "As81": [0.03, 2.84, 2.85], "As82": [-0.03, -2.84, 2.85], "As87": [-2.84, -0.03, 2.85], "As55": [-2.85, 0.03, -2.86], "As50": [0.03, -2.85, -2.86], "As49": [-0.03, 2.85, -2.86], "As53": [2.85, -0.03, -2.86], "As72": [-2.86, -2.86, 0.04], "As69": [2.86, 2.86, 0.04], "Ga41": [-1.4, 1.4, -4.31]}}, "change of HSE06's formation energy in a cell of twice the area, eV": 0.03}, {"charge": "+1", "formation_energy_eV": {"HSE06": 3.01, "HISS": 3.34, "r²SCAN": 3.25}, "in_HSE06": {"net_spin_moment_mu_B": 0, "atoms": [{"atom": "Ga57", "bonds_angstrom": {"As72": 2.496, "As50": 2.503, "As55": 2.599}, "bond_angles_degrees": [97.4, 97.5, 104.7], "iao_charge": 0.0, "iao_charge_in_the_clean_stack": 0.08}, {"atom": "Ga61", "bonds_angstrom": {"As49": 2.395, "As53": 2.396, "As69": 2.399}, "bond_angles_degrees": [116.7, 117.7, 117.9], "iao_charge": 0.23, "iao_charge_in_the_clean_stack": 0.08}, {"atom": "Ga73", "bonds_angstrom": {"As87": 2.398, "As81": 2.4, "As71": 2.403}, "bond_angles_degrees": [115.5, 117.3, 117.5], "iao_charge": 0.2, "iao_charge_in_the_clean_stack": 0.08}, {"atom": "Ga77", "bonds_angstrom": {"As82": 2.494, "As70": 2.505, "As85": 2.6}, "bond_angles_degrees": [97.0, 97.2, 104.9], "iao_charge": -0.01, "iao_charge_in_the_clean_stack": 0.08}], "distances_across_the_defect_angstrom": {"Ga57–Ga77": 2.96, "Ga57–Ga73": 4.06, "Ga73–Ga77": 4.06, "Ga57–Ga61": 4.13, "Ga61–Ga77": 4.13, "Ga61–Ga73": 4.73}, "largest_move_of_a_host_atom_angstrom": {"within 5 Å": 0.53, "beyond": 0.16}, "localised_orbitals": [{"eV": 1.14, "spin": "both", "filling": 0.0, "share_on_the_near_atoms": 0.59, "largest_shares": {"Ga61": 0.13, "Ga57": 0.12, "Ga77": 0.08, "Ga73": 0.06}}, {"eV": 1.39, "spin": "both", "filling": 0.0, "share_on_the_near_atoms": 0.6, "largest_shares": {"Ga61": 0.15, "Ga77": 0.12, "Ga57": 0.1, "As82": 0.04}}, {"eV": 1.59, "spin": "both", "filling": 0.0, "share_on_the_near_atoms": 0.62, "largest_shares": {"Ga73": 0.28, "Ga61": 0.06, "As87": 0.04}}], "included_correction_for_periodic_images_eV": 0.05, "near_atoms_angstrom": {"Ga57": [-1.05, -1.35, -1.05], "Ga77": [1.03, -1.36, 1.06], "Ga73": [-1.66, 1.62, 1.65], "Ga61": [1.69, 1.67, -1.68], "As85": [2.63, -0.07, 2.65], "As55": [-2.64, -0.06, -2.65], "As50": [0.03, -2.81, -2.77], "As72": [-2.78, -2.8, 0.01], "As70": [2.78, -2.81, -0.01], "As82": [-0.03, -2.81, 2.78], "As81": [0.01, 2.85, 2.85], "As71": [-2.86, 2.86, -0.03], "As49": [-0.02, 2.86, -2.86], "As69": [2.87, 2.87, 0.03], "As53": [2.88, -0.04, -2.87], "As87": [-2.89, -0.04, 2.87], "Ga41": [-1.41, 1.36, -4.23]}}, "change of HSE06's formation energy in a cell of twice the area, eV": 0.03, "higher_forms_without_the_electronic_search": {"r²SCAN": [{"eV_higher": 0.06, "net_spin_moment_mu_B": 0}]}}, {"charge": "0", "formation_energy_eV": {"HSE06": 3.76, "HISS": 4.34, "r²SCAN": 3.74}, "in_HSE06": {"net_spin_moment_mu_B": 1, "atoms": [{"atom": "Ga57", "bonds_angstrom": {"As72": 2.487, "As50": 2.498, "As55": 2.593}, "bond_angles_degrees": [98.2, 98.3, 106.6], "iao_charge": 0.01, "iao_charge_in_the_clean_stack": 0.08}, {"atom": "Ga61", "bonds_angstrom": {"As69": 2.463, "As53": 2.484, "As49": 2.503}, "bond_angles_degrees": [104.2, 104.4, 107.7], "iao_charge": -0.01, "iao_charge_in_the_clean_stack": 0.08}, {"atom": "Ga73", "bonds_angstrom": {"As71": 2.401, "As81": 2.402, "As87": 2.408}, "bond_angles_degrees": [116.2, 116.5, 117.3], "iao_charge": 0.2, "iao_charge_in_the_clean_stack": 0.08}, {"atom": "Ga77", "bonds_angstrom": {"As70": 2.521, "As82": 2.562, "As85": 2.646}, "bond_angles_degrees": [92.7, 95.2, 100.6], "iao_charge": -0.01, "iao_charge_in_the_clean_stack": 0.08}], "distances_across_the_defect_angstrom": {"Ga57–Ga77": 2.89, "Ga61–Ga77": 3.36, "Ga57–Ga61": 3.67, "Ga73–Ga77": 3.99, "Ga57–Ga73": 4.11, "Ga61–Ga73": 4.21}, "largest_move_of_a_host_atom_angstrom": {"within 5 Å": 0.68, "beyond": 0.18}, "hirshfeld_spins": {"Ga61": 0.31, "Ga57": 0.11, "As69": 0.06, "As53": 0.05}, "hyperfine_couplings_MHz": [{"atom": "Ga61", "isotope": "Ga-69", "isotropic": 1803.9, "principal_values": [1742.2, 1745.1, 1924.4]}, {"atom": "Ga57", "isotope": "Ga-69", "isotropic": 914.7, "principal_values": [894.2, 900.8, 949.1]}, {"atom": "As72", "isotope": "As-75", "isotropic": 172.1, "principal_values": [159.7, 163.7, 193.0]}, {"atom": "Ga77", "isotope": "Ga-69", "isotropic": -174.3, "principal_values": [-189.1, -177.7, -156.0]}], "localised_orbitals": [{"eV": 0.37, "spin": "up", "filling": 1.0, "share_on_the_near_atoms": 0.65, "largest_shares": {"Ga61": 0.24, "Ga57": 0.1, "As69": 0.06, "Ga77": 0.05}}, {"eV": 1.11, "spin": "down", "filling": 0.0, "share_on_the_near_atoms": 0.62, "largest_shares": {"Ga61": 0.19, "Ga57": 0.12, "Ga77": 0.06, "As69": 0.05}}, {"eV": 1.42, "spin": "up", "filling": 0.0, "share_on_the_near_atoms": 0.59, "largest_shares": {"Ga77": 0.14, "Ga57": 0.12, "Ga61": 0.06, "As85": 0.04}}, {"eV": 1.55, "spin": "down", "filling": 0.0, "share_on_the_near_atoms": 0.57, "largest_shares": {"Ga77": 0.11, "Ga57": 0.1, "Ga61": 0.1, "As82": 0.04}}], "included_correction_for_periodic_images_eV": 0.0, "near_atoms_angstrom": {"Ga77": [1.01, -1.24, 0.91], "Ga57": [-1.09, -1.4, -1.07], "Ga61": [1.4, 1.29, -1.26], "Ga73": [-1.64, 1.64, 1.63], "As85": [2.63, -0.05, 2.63], "As55": [-2.64, -0.06, -2.65], "As82": [0.0, -2.75, 2.72], "As49": [0.05, 2.77, -2.76], "As70": [2.77, -2.78, -0.04], "As50": [0.04, -2.82, -2.79], "As72": [-2.81, -2.83, 0.01], "As53": [2.84, 0.0, -2.81], "As69": [2.85, 2.85, -0.01], "As87": [-2.88, -0.03, 2.84], "As81": [0.03, 2.88, 2.84], "As71": [-2.86, 2.87, -0.04], "Ga41": [-1.38, 1.39, -4.18]}}, "change of HSE06's formation energy in a cell of twice the area, eV": 0.12, "higher_forms_without_the_electronic_search": {"r²SCAN": [{"eV_higher": 0.12, "net_spin_moment_mu_B": 1}, {"eV_higher": 0.21, "net_spin_moment_mu_B": 1}]}}, {"charge": "−1", "formation_energy_eV": {"HSE06": 4.36, "HISS": 5.26, "r²SCAN": 4.15}, "in_HSE06": {"net_spin_moment_mu_B": 0, "atoms": [{"atom": "Ga57", "bonds_angstrom": {"As72": 2.474, "As50": 2.492, "As55": 2.682, "Ga77": 2.793}, "bond_angles_degrees": [95.6, 95.6, 102.5, 103.8, 107.3, 148.0], "iao_charge": 0.01, "iao_charge_in_the_clean_stack": 0.08}, {"atom": "Ga61", "bonds_angstrom": {"As69": 2.474, "As49": 2.492, "As53": 2.681, "Ga73": 2.792}, "bond_angles_degrees": [95.6, 95.6, 102.5, 103.8, 107.3, 148.0], "iao_charge": 0.01, "iao_charge_in_the_clean_stack": 0.08}, {"atom": "Ga73", "bonds_angstrom": {"As81": 2.479, "As71": 2.49, "As87": 2.699, "Ga61": 2.792}, "bond_angles_degrees": [94.2, 95.4, 103.2, 103.7, 107.2, 148.9], "iao_charge": 0.03, "iao_charge_in_the_clean_stack": 0.08}, {"atom": "Ga77", "bonds_angstrom": {"As82": 2.479, "As70": 2.49, "As85": 2.699, "Ga57": 2.793}, "bond_angles_degrees": [94.2, 95.4, 103.2, 103.7, 107.2, 148.8], "iao_charge": 0.03, "iao_charge_in_the_clean_stack": 0.08}], "distances_across_the_defect_angstrom": {"Ga61–Ga73": 2.79, "Ga57–Ga77": 2.79, "Ga73–Ga77": 3.57, "Ga57–Ga73": 3.59, "Ga61–Ga77": 3.59, "Ga57–Ga61": 3.64}, "new_bonds_angstrom": {"Ga57–Ga77": 2.79, "Ga61–Ga73": 2.79}, "largest_move_of_a_host_atom_angstrom": {"within 5 Å": 0.63, "beyond": 0.19}, "localised_orbitals": [{"eV": 0.15, "spin": "both", "filling": 1.0, "share_on_the_near_atoms": 0.56, "largest_shares": {"Ga57": 0.08, "Ga61": 0.08, "Ga77": 0.05, "Ga73": 0.05}}, {"eV": 1.65, "spin": "both", "filling": 0.0, "share_on_the_near_atoms": 0.52, "largest_shares": {"Ga61": 0.11, "Ga73": 0.11, "Ga57": 0.05, "As53": 0.04}}, {"eV": 1.69, "spin": "both", "filling": 0.0, "share_on_the_near_atoms": 0.57, "largest_shares": {"Ga77": 0.14, "Ga57": 0.11, "Ga73": 0.05, "As55": 0.04}}], "included_correction_for_periodic_images_eV": 0.01, "near_atoms_angstrom": {"Ga73": [-0.96, 1.5, 0.98], "Ga77": [0.97, -1.5, 0.99], "Ga57": [-1.02, -1.5, -0.98], "Ga61": [1.02, 1.51, -0.98], "As87": [-2.61, 0.1, 2.6], "As85": [2.61, -0.1, 2.6], "As55": [-2.62, -0.09, -2.6], "As53": [2.62, 0.09, -2.6], "As71": [-2.8, 2.85, -0.03], "As70": [2.8, -2.85, -0.03], "As50": [0.02, -2.86, -2.79], "As49": [-0.02, 2.86, -2.79], "As81": [0.03, 2.86, 2.8], "As82": [-0.03, -2.87, 2.8], "As72": [-2.83, -2.87, 0.02], "As69": [2.83, 2.87, 0.02], "Ga41": [-1.42, 1.39, -4.15]}}, "change of HSE06's formation energy in a cell of twice the area, eV": 0.0, "higher_forms_without_the_electronic_search": {"HSE06": [{"eV_higher": 0.06, "net_spin_moment_mu_B": 0, "new_bonds_angstrom": {"Ga57–Ga73": 2.65, "Ga61–Ga73": 2.65}, "broken_bonds_angstrom": {"Ga73–As81": 2.88, "Ga73–As87": 2.88}}], "r²SCAN": [{"eV_higher": 0.18, "net_spin_moment_mu_B": 0, "new_bonds_angstrom": {"Ga57–Ga61": 2.78}}]}}, {"charge": "−2", "formation_energy_eV": {"HSE06": 5.54, "HISS": 6.52, "r²SCAN": 4.9}, "in_HSE06": {"net_spin_moment_mu_B": 1, "atoms": [{"atom": "Ga57", "bonds_angstrom": {"As72": 2.426, "Ga77": 2.475, "As50": 2.481, "As55": 2.515}, "bond_angles_degrees": [104.8, 107.2, 107.4, 111.6, 111.9, 113.6], "iao_charge": -0.02, "iao_charge_in_the_clean_stack": 0.08}, {"atom": "Ga61", "bonds_angstrom": {"As69": 2.426, "Ga77": 2.474, "As53": 2.481, "As49": 2.515}, "bond_angles_degrees": [104.8, 107.2, 107.4, 111.7, 111.9, 113.5], "iao_charge": -0.02, "iao_charge_in_the_clean_stack": 0.08}, {"atom": "Ga73", "bonds_angstrom": {"As87": 2.447, "As81": 2.447, "As71": 2.486, "Ga77": 2.642}, "bond_angles_degrees": [107.8, 107.9, 108.4, 108.4, 111.2, 113.2], "iao_charge": 0.04, "iao_charge_in_the_clean_stack": 0.08}, {"atom": "Ga77", "bonds_angstrom": {"Ga61": 2.474, "Ga57": 2.475, "Ga73": 2.642}, "bond_angles_degrees": [103.9, 104.0, 111.2], "iao_charge": 0.0, "iao_charge_in_the_clean_stack": 0.08}, {"atom": "As70", "bonds_angstrom": {"Ga62": 2.431, "Ga59": 2.431, "Ga76": 2.473}, "bond_angles_degrees": [101.6, 101.6, 105.1], "iao_charge": -0.14, "iao_charge_in_the_clean_stack": -0.08}, {"atom": "As82", "bonds_angstrom": {"Ga89": 2.431, "Ga74": 2.439, "Ga94": 2.456}, "bond_angles_degrees": [100.3, 101.4, 103.0], "iao_charge": -0.16, "iao_charge_in_the_clean_stack": -0.08}, {"atom": "As85", "bonds_angstrom": {"Ga93": 2.431, "Ga75": 2.439, "Ga91": 2.457}, "bond_angles_degrees": [100.3, 101.4, 103.1], "iao_charge": -0.16, "iao_charge_in_the_clean_stack": -0.08}], "distances_across_the_defect_angstrom": {"Ga61–Ga77": 2.47, "Ga57–Ga77": 2.48, "Ga73–Ga77": 2.64, "Ga57–Ga73": 4.03, "Ga61–Ga73": 4.03, "Ga57–Ga61": 4.08}, "new_bonds_angstrom": {"Ga57–Ga77": 2.48, "Ga61–Ga77": 2.47, "Ga73–Ga77": 2.64}, "broken_bonds_angstrom": {"As70–Ga77": 3.46, "Ga77–As82": 3.47, "Ga77–As85": 3.47}, "largest_move_of_a_host_atom_angstrom": {"within 5 Å": 2.16, "beyond": 0.21}, "hirshfeld_spins": {"Ga77": 0.19, "Ga73": 0.17, "As70": 0.06, "Ga57": 0.05}, "hyperfine_couplings_MHz": [{"atom": "Ga73", "isotope": "Ga-69", "isotropic": 319.6, "principal_values": [262.5, 264.0, 432.4]}, {"atom": "Ga77", "isotope": "Ga-69", "isotropic": -152.0, "principal_values": [-218.5, -216.9, -20.6]}, {"atom": "As70", "isotope": "As-75", "isotropic": 142.2, "principal_values": [119.9, 121.1, 185.5]}, {"atom": "Ga57", "isotope": "Ga-69", "isotropic": 133.4, "principal_values": [119.5, 121.7, 159.0]}], "localised_orbitals": [{"eV": 0.17, "spin": "up", "filling": 1.0, "share_on_the_near_atoms": 0.53, "largest_shares": {"Ga77": 0.09, "As82": 0.09, "As85": 0.09, "Ga61": 0.07}}, {"eV": 0.23, "spin": "down", "filling": 1.0, "share_on_the_near_atoms": 0.56, "largest_shares": {"Ga77": 0.1, "Ga61": 0.08, "Ga57": 0.08, "As82": 0.08}}, {"eV": 0.42, "spin": "up", "filling": 1.0, "share_on_the_near_atoms": 0.57, "largest_shares": {"Ga77": 0.1, "As70": 0.1, "Ga73": 0.09, "As85": 0.03}}, {"eV": 1.0, "spin": "down", "filling": 0.0, "share_on_the_near_atoms": 0.68, "largest_shares": {"Ga77": 0.17, "Ga73": 0.16, "As70": 0.05, "Ga57": 0.05}}, {"eV": 2.14, "spin": "up", "filling": 0.0, "share_on_the_near_atoms": 0.51, "largest_shares": {"Ga77": 0.23, "Ga73": 0.04, "Ga61": 0.04, "Ga57": 0.04}}], "included_correction_for_periodic_images_eV": 0.06, "near_atoms_angstrom": {"Ga77": [0.2, -0.2, 0.13], "Ga57": [-1.35, -1.53, -1.25], "Ga61": [1.54, 1.35, -1.26], "Ga73": [-1.38, 1.38, 1.53], "As85": [2.61, -0.11, 2.63], "As82": [0.11, -2.61, 2.63], "As70": [2.65, -2.65, 0.08], "As55": [-2.76, -0.07, -2.74], "As49": [0.07, 2.76, -2.74], "As71": [-2.79, 2.79, 0.03], "As50": [0.02, -2.89, -2.82], "As53": [2.89, -0.02, -2.82], "As81": [0.03, 2.86, 2.87], "As87": [-2.86, -0.03, 2.87], "As72": [-2.87, -2.91, 0.04], "As69": [2.91, 2.87, 0.04], "Ga41": [-1.38, 1.38, -4.16], "Ga89": [-1.38, -1.49, 4.19], "Ga93": [1.49, 1.38, 4.19], "Ga74": [-1.37, -4.2, 1.51], "Ga75": [4.2, 1.37, 1.51], "Ga62": [1.5, -4.23, -1.37], "Ga59": [4.23, -1.5, -1.37], "Ga91": [4.13, -1.33, 4.13], "Ga94": [1.33, -4.13, 4.13], "Ga76": [4.15, -4.15, 1.36]}}, "change of HSE06's formation energy in a cell of twice the area, eV": 0.25, "higher_forms_without_the_electronic_search": {"HSE06": [{"eV_higher": 0.25, "net_spin_moment_mu_B": 1, "new_bonds_angstrom": {"Ga57–Ga77": 2.71}}], "r²SCAN": [{"eV_higher": 0.23, "net_spin_moment_mu_B": 1, "new_bonds_angstrom": {"Ga57–Ga61": 2.41, "Ga57–Ga73": 2.47, "Ga57–Ga77": 2.47}, "broken_bonds_angstrom": {"As50–Ga57": 3.72, "As55–Ga57": 3.72, "Ga57–As72": 3.79}}, {"eV_higher": 0.37, "net_spin_moment_mu_B": 1, "new_bonds_angstrom": {"Ga57–Ga61": 2.86, "Ga73–Ga77": 2.8}}]}}, {"charge": "−3", "formation_energy_eV": {"HSE06": 6.26, "HISS": 7.33, "r²SCAN": 5.4}, "in_HSE06": {"net_spin_moment_mu_B": 0, "atoms": [{"atom": "Ga57", "bonds_angstrom": {"Ga77": 2.412, "As72": 2.449, "As50": 2.467, "As55": 2.516}, "bond_angles_degrees": [105.1, 106.1, 107.1, 111.1, 112.8, 113.9], "iao_charge": -0.03, "iao_charge_in_the_clean_stack": 0.08}, {"atom": "Ga61", "bonds_angstrom": {"Ga77": 2.412, "As69": 2.45, "As53": 2.467, "As49": 2.516}, "bond_angles_degrees": [105.1, 106.2, 107.0, 111.1, 112.8, 113.9], "iao_charge": -0.03, "iao_charge_in_the_clean_stack": 0.08}, {"atom": "Ga73", "bonds_angstrom": {"Ga77": 2.415, "As81": 2.453, "As87": 2.454, "As71": 2.522}, "bond_angles_degrees": [104.5, 106.2, 106.3, 112.4, 113.3, 113.3], "iao_charge": -0.03, "iao_charge_in_the_clean_stack": 0.08}, {"atom": "Ga77", "bonds_angstrom": {"Ga57": 2.412, "Ga61": 2.412, "Ga73": 2.415}, "bond_angles_degrees": [112.5, 114.0, 114.1], "iao_charge": -0.03, "iao_charge_in_the_clean_stack": 0.08}, {"atom": "As70", "bonds_angstrom": {"Ga59": 2.427, "Ga62": 2.427, "Ga76": 2.45}, "bond_angles_degrees": [101.2, 101.2, 104.4], "iao_charge": -0.17, "iao_charge_in_the_clean_stack": -0.08}, {"atom": "As82", "bonds_angstrom": {"Ga89": 2.432, "Ga94": 2.443, "Ga74": 2.443}, "bond_angles_degrees": [100.3, 102.2, 102.5], "iao_charge": -0.17, "iao_charge_in_the_clean_stack": -0.08}, {"atom": "As85", "bonds_angstrom": {"Ga93": 2.432, "Ga91": 2.442, "Ga75": 2.443}, "bond_angles_degrees": [100.3, 102.2, 102.6], "iao_charge": -0.17, "iao_charge_in_the_clean_stack": -0.08}], "distances_across_the_defect_angstrom": {"Ga57–Ga77": 2.41, "Ga61–Ga77": 2.41, "Ga73–Ga77": 2.42, "Ga57–Ga61": 4.01, "Ga61–Ga73": 4.05, "Ga57–Ga73": 4.05}, "new_bonds_angstrom": {"Ga57–Ga77": 2.41, "Ga61–Ga77": 2.41, "Ga73–Ga77": 2.42}, "broken_bonds_angstrom": {"As70–Ga77": 3.8, "Ga77–As82": 3.74, "Ga77–As85": 3.74}, "largest_move_of_a_host_atom_angstrom": {"within 5 Å": 2.5, "beyond": 0.2}, "localised_orbitals": [{"eV": 0.39, "spin": "both", "filling": 1.0, "share_on_the_near_atoms": 0.57, "largest_shares": {"Ga77": 0.11, "Ga61": 0.08, "Ga57": 0.08, "As82": 0.07}}, {"eV": 0.62, "spin": "both", "filling": 1.0, "share_on_the_near_atoms": 0.58, "largest_shares": {"Ga77": 0.11, "As70": 0.11, "Ga73": 0.09, "As85": 0.03}}], "included_correction_for_periodic_images_eV": 0.17, "near_atoms_angstrom": {"Ga77": [-0.03, 0.03, 0.01], "Ga61": [1.51, 1.32, -1.32], "Ga57": [-1.32, -1.51, -1.32], "Ga73": [-1.34, 1.34, 1.55], "As82": [0.12, -2.61, 2.65], "As85": [2.61, -0.12, 2.65], "As70": [2.66, -2.66, 0.1], "As55": [-2.78, -0.07, -2.77], "As49": [0.07, 2.78, -2.77], "As71": [-2.79, 2.79, 0.07], "As72": [-2.84, -2.88, 0.02], "As69": [2.88, 2.84, 0.02], "As53": [2.92, -0.03, -2.83], "As50": [0.03, -2.92, -2.83], "As87": [-2.88, 0.0, 2.91], "As81": [0.0, 2.88, 2.91], "Ga41": [-1.38, 1.38, -4.17], "Ga74": [-1.36, -4.18, 1.51], "Ga75": [4.18, 1.36, 1.51], "Ga89": [-1.39, -1.48, 4.19], "Ga93": [1.48, 1.39, 4.19], "Ga59": [4.23, -1.52, -1.35], "Ga62": [1.52, -4.23, -1.35], "Ga91": [4.14, -1.32, 4.13], "Ga94": [1.32, -4.14, 4.14], "Ga76": [4.16, -4.16, 1.34]}}, "change of HSE06's formation energy in a cell of twice the area, eV": 0.22, "higher_forms_without_the_electronic_search": {"r²SCAN": [{"eV_higher": 0.37, "net_spin_moment_mu_B": 0, "new_bonds_angstrom": {"Ga57–Ga61": 2.4, "Ga57–Ga73": 2.39, "Ga57–Ga77": 2.39}, "broken_bonds_angstrom": {"As50–Ga57": 3.83, "As55–Ga57": 3.83, "Ga57–As72": 3.84}}, {"eV_higher": 0.9, "net_spin_moment_mu_B": 0, "new_bonds_angstrom": {"Ga73–Ga77": 2.75}}]}}], "to_add_to_HSE06's_formation_energies_eV": {"with As from GaAs that is in equilibrium with the element Ga": -0.93}, "charges_tried_and_not_held": {"r²SCAN": {"−4": "an electron lay in the stack's own empty states, wholly or in part"}}, "agreement_of_the_functionals": {"formation_energies_of_one_sign": "7 of 7"}, "run_times": ["r²SCAN relaxation in our DFT code, 15 runs (191 to 192 atoms): 116 to 852 s each on 16 vCPUs (AMD EPYC, AMD EPYC 9755, Intel Xeon, Intel Xeon 6975P-C, Intel Xeon Platinum 8488C).", "search of the defect's forms with the learned potential PET-MAD, 2 runs (191 atoms): 157 to 176 s each on 16 vCPUs (Intel Xeon).", "r²SCAN single point with a search for lower states in our DFT code (192 atoms): 127 s on 32 vCPUs (AMD EPYC).", "r²SCAN rough single points on the proposed forms in our DFT code, 5 runs (191 atoms): 209 to 317 s each on 16 vCPUs (AMD EPYC, AMD EPYC 9755, Intel Xeon).", "r²SCAN relaxation in our DFT code, 18 runs (191 atoms): 166 to 1,563 s each on 32 vCPUs (AMD EPYC, AMD EPYC 9755, Intel Xeon).", "relaxations with a learned potential, and not DFT, 14 runs (191 atoms): 5 to 13 s each on one shared H100.", "r²SCAN relaxation in our DFT code, 43 runs (191 atoms): 12 to 49 s each on one H100.", "r²SCAN single point with a search for lower states in our DFT code, 7 runs (191 atoms): 15 to 19 s each on one H100.", "HSE06 relaxation in our DFT code (192 atoms): 215 s on 32 vCPUs (AMD EPYC).", "HSE06 single point with a search for lower states in our DFT code, 18 runs (191 to 192 atoms): 52 to 80 s each on one H100.", "HSE06 relaxation in our DFT code, 20 runs (191 to 383 atoms): 18 to 229 s each on one H100.", "HISS single point with a search for lower states in our DFT code, 8 runs (191 to 192 atoms): 66 to 76 s each on one H100.", "TASK single point with a search for lower states in our DFT code, 7 runs (191 atoms): 15 to 21 s each on one H100.", "TASK single point with a search for lower states in our DFT code (192 atoms): 129 s on 32 vCPUs (AMD EPYC).", "HSE06 relaxation in our DFT code (384 atoms): 46 s on one H200."]}